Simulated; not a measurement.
{"formula": "TbB2", "space_group": "P6/mmm", "property": "relaxed structure and ground state", "method": {"name": "optB88-vdW", "program": "VASP 6.6.1", "in_general": "The crystal is relaxed with density functional theory in VASP, a plane-wave PAW code, using optB88-vdW, a nonlocal van der Waals functional, with spin. DFT starts from a learned potential's guess (PET-MAD or PET-OMat) where that lies near the starting structure, and from the starting structure too where the guess goes far. A few collinear magnetic orders are tried wherever a moment survives, and the relaxation keeps the starting symmetry unless such an order lowers it. All this is at 0 K, for perfectly ordered crystals, without zero-point energy, spin–orbit coupling or a Hubbard U. VASP gives the energies, forces and stresses, and our own optimiser moves the atoms and the cell, with the stress corrected for the finite cutoff.", "caveats": ["Holding 4f in the core can leave false steps in formation energy against La and Lu, which keep it in the valence. We haven't measured them in optB88-vdW. A frozen 4f shell overstates the lanthanides' contraction. In our r²SCAN tests against measured cells, insulators' volumes were typically 2% too large with Pr or Nd and 1 to 2% too small with Dy to Tm, against 0.5% too large with Y, La or Lu.", "Our PAW files hold the 4f electrons of Tb in the core, as those of a trivalent ion, so its 4f moments and levels are left out unless a method treats that shell by name."]}, "notes": ["Tb is calculated as trivalent, with its 4f electrons held in the core, so their moment and levels are left out.", "Holding 4f in the core can leave false steps in formation energy against La and Lu, which keep it in the valence. We haven't measured them in optB88-vdW. A frozen 4f shell overstates the lanthanides' contraction. In our r²SCAN tests against measured cells, insulators' volumes were typically 2% too large with Pr or Nd and 1 to 2% too small with Dy to Tm, against 0.5% too large with Y, La or Lu."], "values": {"volume_Å3_per_atom": 12.3, "density_g_per_cm3": 8.13, "formation_energy_eV_per_atom": -0.582, "band_gap_eV": 0.0, "magnetic_order_without_4f_moments": "none"}, "structure": {"cell": {"a": 3.3, "c": 3.912}, "sites": [["Tb", "1a", 0, 0, 0], ["B", "2d", "1/3", "2/3", 0.5]], "relaxed_in": "optB88-vdW", "starting_structure": "a measured one from the Crystallography Open Database", "before_relaxation": {"space_group": "P6/mmm", "cell": {"a": 3.296, "c": 3.889}, "sites": [["Tb", "1a", 0, 0, 0], ["B", "2d", "1/3", "2/3", 0.5]]}}, "measured": ["Measured at an unlisted temperature: a = 3.296 Å and c = 3.889 Å (High Temperatures-High Pressures 22, 453, 1990; COD 1510844). The relaxed volume is 0.8% larger."], "notes_on_the_results": {"notes": ["Relaxed TbB₂: space group P6/mmm, 3 atoms in the primitive cell, 12.30 Å³ per atom, 8.13 g/cm³", "Neighbours: Tb has 12 B at 2.73 Å and 6 Tb at 3.30 Å. B has 3 B at 1.91 Å and 6 Tb at 2.73 Å.", "Formation energy: −0.582 eV per atom, from hcp Tb (space group P6_3/mmc) and α-rhombohedral B (space group R-3m).", "Magnetism: no moments. No lower state came from starting with parallel spins. Tb's 4f moment is left out, since its 4f electrons are held in the core.", "Band gap (optB88-vdW): none, so it is a metal. The density of states at the Fermi level, averaged over about 0.1 eV, is 0.37 per eV per atom."]}, "run_times": {"this_calculation": ["VASP, optB88-vdW single point, 3 runs (3 atoms, light settings): from 8 s (800 k-points) to 26 s (800 k-points, spin-polarised) on 16 vCPUs (AMD EPYC), summing to 49 s.", "The learned potential PET-OMat, finite-difference Hessian to precondition DFT's relaxation, 2 runs (3 atoms): 11 s each on 4 vCPUs (AMD EPYC).", "VASP, optB88-vdW relaxation, 2 runs (3 atoms, 3 steps): 32 s (648 k-points) and 60 s (3,584 k-points) on 16 vCPUs (AMD EPYC).", "VASP, optB88-vdW single point with band energies (3 atoms, 1,440 k-points, bands at 248 k-points): 21 s on 16 vCPUs (AMD EPYC).", "Together these used 45 vCPU-minutes."]}}